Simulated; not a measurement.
{"formula": "C6H8ClN3O5", "space_group": "P-1", "property": "Bader charges", "method": {"name": "r²SCAN+rVV10, with Bader's analysis of the density", "program": "our DFT code", "known_error": "In our tests on over 100 crystals, our DFT code's and VASP's mean charges of an element differed by 0.01 e in the median, and by about 0.3 e at most, in perchlorates, where our DFT code's match a calculation with all the electrons."}, "notes": ["Sites are numbered by element in the order of the structure's list, and are given only where an element's atoms differ by 0.05 e or more.", "A Bader charge is not an oxidation state: in a salt it's usually smaller, and in an alloy it also counts how the atoms share the space.", "Our own script averages the atoms' charges, and gives any maximum of the density on a bond between two like atoms of a non-metal or metalloid to those atoms.", "The remaining notes are on the crystal's structure and ground state.", "In a crystal of molecules, the gap in r²SCAN+rVV10 was typically 35 to 45% narrower than by G₀W₀ in our tests."], "values": {"mean_charges_e": {"C": 0.14, "H": 0.36, "O": -1.08, "N": -0.52, "Cl": 3.29}, "charges_of_unlike_sites_e": {"C1": 0.03, "C2": 0.42, "C3": -0.02, "C4": 0.41, "C5": -0.03, "C6": 0.02, "H1": 0.6, "H2": 0.13, "H3": 0.62, "H4": 0.09, "H5": 0.63, "H6": 0.55, "H7": 0.11, "H8": 0.14, "O1": -1.23, "O2": -1.05, "O3": -1.05, "O4": -1.06, "O5": -1.03, "N1": -0.8, "N2": 0.01, "N3": -0.79}, "mean_basin_volumes_Å3": {"C": 10.2, "H": 4.0, "O": 17.0, "N": 12.5, "Cl": 5.5}}, "structure": {"cell": {"a": 7.064, "b": 7.82, "c": 8.587, "alpha": 72.96, "beta": 77.11, "gamma": 86.51}, "sites": [["C", "2i", 0.1136, 0.4255, 0.2132], ["C", "2i", 0.1552, 0.5908, 0.0937], ["C", "2i", 0.1921, 0.2794, 0.163], ["C", "2i", 0.2705, 0.6085, 0.934], ["C", "2i", 0.306, 0.2966, 1.0011], ["C", "2i", 0.3484, 0.4602, 0.8828], ["H", "2i", 0.0109, 0.7966, 0.1969], ["H", "2i", 0.0263, 0.4152, 0.3365], ["H", "2i", 0.0439, 0.1551, 0.5652], ["H", "2i", 0.1666, 0.1469, 0.2499], ["H", "2i", 0.2481, 0.21, 0.5751], ["H", "2i", 0.3547, 0.8552, 0.7441], ["H", "2i", 0.3623, 0.1766, 0.9689], ["H", "2i", 0.4372, 0.4733, 0.7596], ["O", "2i", 0.1102, 0.2132, 0.6233], ["O", "2i", 0.1855, 0.8924, 0.5025], ["O", "2i", 0.3067, 0.6273, 0.436], ["O", "2i", 0.4438, 0.9081, 0.2678], ["O", "2i", 0.4971, 0.789, 0.5415], ["N", "2i", 0.1047, 0.7608, 0.0967], ["N", "2i", 0.1788, 0.8795, 0.9569], ["N", "2i", 0.2786, 0.7886, 0.8598], ["Cl", "2i", 0.3576, 0.8027, 0.435]], "relaxed_in": "r²SCAN+rVV10", "starting_structure": "a measured one from the Crystallography Open Database"}, "ground_state": {"method": "r²SCAN+rVV10", "program": "our DFT code", "energy_above_hull_meV_per_atom": 575, "magnetic_order": "none"}, "notes_on_the_results": {"notes": ["The remaining notes are on the crystal's structure and ground state.", "Its volume ends 10% smaller than in the measured structure from which it began. The calculation leaves out thermal and zero-point expansion."]}, "run_times": {"this_property": ["Our DFT code, r²SCAN+rVV10 single point with Bader charges (46 atoms, 96 k-points): 41 s on 16 vCPUs (Intel Xeon)."]}}